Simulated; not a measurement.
{"formula": "Y3Ag3TeS8", "space_group": "R-3m", "property": "Raman spectrum", "method": {"name": "harmonic modes at Γ, from force constants, Born charges and Raman tensors by perturbation theory in r²SCAN, with Placzek's formula for a powder's areas at 532 nm and 300 K, off resonance", "program": "The DFT code, with our own scripts for the modes, their symmetries and their areas", "known_error": "In our tests on 40 insulators, half of 110 measured Raman lines were met within 1.4%, and nine in ten within 7%; the line of largest area was the one that is measured strongest in 8 of 10 crystals (whose spectra we took from memory), and no efficiency was set against a measured one."}, "notes": ["Strongest means of largest area. Widths aren't calculated, and a narrow line may stand taller.", "Only a few kinds of bond are examined in naming a mode's motion, so it may also stretch others.", "The values leave out spin–orbit coupling.", "The remaining notes are on the crystal's structure and ground state.", "r²SCAN puts Cu's and Ag's filled d levels too high, so such a compound's gap is typically 0.6 to 1.1 eV too narrow, and can close."], "caution": "Some of these results are doubtful; see the notes after them.", "structure": {"cell": {"a": 7.95, "c": 18.737}, "sites": [["Ag", "9d", 0.5, 0, 0.5], ["Y", "9e", 0.5, 0, 0], ["Te", "3a", 0, 0, 0], ["S", "6c", 0, 0, 0.2542], ["S", "18h", 0.1614, 0.8386, 0.0786]], "relaxed_in": "r²SCAN", "starting_structure": "a calculated one from the Alexandria database"}, "values": {"lines_allowed_by_symmetry": 7, "strongest_line_cm-1": 204, "strongest_line_percent_of_area": 32, "strongest_line_efficiency_1e-9_per_cm_per_sr": 1100, "total_efficiency_1e-9_per_cm_per_sr": 3500, "lines": [{"frequency_cm-1": 193, "symmetry": "A1g", "area_percent_of_strongest": 31, "kinetic_energy_and_motion": "S 100%; stretches Y–S"}, {"frequency_cm-1": 194, "symmetry": "Eg", "area_percent_of_strongest": 7, "kinetic_energy_and_motion": "S 100%; stretches Y–S"}, {"frequency_cm-1": 204, "symmetry": "Eg", "area_percent_of_strongest": 100, "kinetic_energy_and_motion": "S 100%; stretches Y–S"}, {"frequency_cm-1": 227, "symmetry": "Eg", "area_percent_of_strongest": 10, "kinetic_energy_and_motion": "S 100%; stretches Te–S"}, {"frequency_cm-1": 251, "symmetry": "A1g", "area_percent_of_strongest": 50, "kinetic_energy_and_motion": "S 100%; stretches Te–S"}, {"frequency_cm-1": 283, "symmetry": "A1g", "area_percent_of_strongest": 44, "kinetic_energy_and_motion": "S 100%; stretches Y–S"}, {"frequency_cm-1": 291, "symmetry": "Eg", "area_percent_of_strongest": 70, "kinetic_energy_and_motion": "S 100%; stretches Y–S"}], "optical_modes_by_where_symmetry_allows_them": {"Raman": "3A1g + 4Eg", "infrared": "7A2u + 10Eu", "neither Raman nor infrared": "3A1u + A2g"}, "mean_electronic_permittivity": 7.42}, "ground_state": {"method": "r²SCAN", "program": "dft", "energy_above_hull_meV_per_atom": 51, "magnetic_order": "none"}, "notes_on_the_results": {"notes": ["The line at 291 cm⁻¹ is 70% as strong as the strongest, so the calculation's error could make them change places.", "For the three strongest lines, the sites with at least 15% of the kinetic energy are: S1 (60%) and S2 (40%) in the Eg line at 204 cm⁻¹; S2 (64%) and S1 (36%) in the Eg line at 291 cm⁻¹; S2 (99%) in the A1g line at 251 cm⁻¹. An element's sites are numbered in the structure's order.", "With a least direct gap of only 1.67 eV in r²SCAN, the Raman strengths are rough, and in our test a gap of 1.2 eV gave ZnO the wrong strongest line. They grow fast as a gap narrows, so any error in the gap shows in them, and a laser of 2.33 eV that is near the real gap, or above it, gives other strengths, by resonance.", "The lowest frequency is too near zero to tell whether the crystal would distort, since for such a vibration a real one under 20 cm⁻¹ can't be told from an imaginary one.", "A separate calculation of its harmonic spectrum, by frozen waves, found no imaginary mode at its own wavevectors."]}, "run_times": {"this_property": ["r²SCAN DFPT Γ-point phonons, permittivity and Born charges with their ground state (15 atoms, 50 k-points, further k-points of its own for the field's response): 98 s on 16 vCPUs (Intel Xeon).", "r²SCAN DFPT Γ-point phonons with their ground state (15 atoms, 6×6×6 k-mesh): 2.6 min on 16 vCPUs (Intel Xeon).", "r²SCAN DFPT Raman tensors and χ⁽²⁾ with their ground state (15 atoms, 3×3×3 k-mesh, 5×5×5 k-mesh for the density and further k-points of its own for the field's response): 3.0 min on 16 vCPUs (Intel Xeon).", "Together these used 1.9 vCPU-hours."]}}